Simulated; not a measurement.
{"formula": "La2MgO4", "space_group": "I4/mmm", "property": "lattice thermal conductivity", "of": {"temperature_K": 300}, "method": {"name": "harmonic phonons by finite displacements in r²SCAN", "program": "Our DFT code for the forces and phonopy 4.13 for the interpolation, with our own scripts for the force constants and sums", "known_error": "In our tests of r²SCAN, 11 of 136 crystals with a measured structure had an imaginary mode, and in 7 crystals whose lowest mode was at 20i to 73i cm⁻¹, VASP's lay within 9 cm⁻¹ of it."}, "notes": ["Wavevectors q are in the reciprocal axes of the conventional cell.", "The remaining notes are on the crystal's structure and ground state.", "The gap in r²SCAN is typically 20 to 30% too narrow, by our tests."], "caution": "The crystal's structure or ground state is in some doubt; see the notes after the results.", "structure": {"cell": {"a": 3.892, "c": 12.539}, "sites": [["La", "4e", 0, 0, 0.363], ["Mg", "2a", 0, 0, 0], ["O", "4c", 0, 0.5, 0], ["O", "4e", 0, 0, 0.1773]], "relaxed_in": "r²SCAN", "starting_structure": "a calculated one from the Alexandria database"}, "values": {"conductivity_W_per_m_K": null}, "ground_state": {"method": "r²SCAN", "program": "our DFT code", "energy_above_hull_meV_per_atom": 42, "magnetic_order": "none"}, "notes_on_the_results": {"notes": ["No conductivity was calculated, since the Boltzmann equation needs every phonon to be real.", "There are imaginary modes at 4 of the 10 wavevectors that were calculated. The lowest calculated mode is 110i cm⁻¹ at q = (1/2, 1/2, 0). It has 88% of its kinetic energy on O and 12% on La. O moves furthest. So the crystal would distort at 0 K, unless zero-point motion prevents it. Heat can make such a structure stable, which harmonic phonons can't show.", "The remaining notes are on the crystal's structure and ground state.", "Another structure of this formula, one from the Materials Project in space group Cmce, lies 7 meV per atom below the crystal."]}, "run_times": {"this_property": ["Our DFT code, r²SCAN single point, 17 runs: from 11 s (7 atoms, 256 k-points) to 53 s (14 atoms, 128 k-points) on 4 vCPUs (AMD EPYC), summing to 10 min.", "Our DFT code, r²SCAN single point, 32 runs: from 13 s (14 atoms, 128 k-points) to 44 s (28 atoms, 64 k-points) on 16 vCPUs, summing to 13 min.", "Our DFT code, r²SCAN DFPT permittivity and Born charges with their ground state (7 atoms, 147 k-points, further k-points of its own for the field's response): 14 s on 4 vCPUs (AMD EPYC).", "phonopy, phonon spectrum and thermal properties from given force constants (7 atoms): 2 s on 4 vCPUs (Intel Xeon).", "phonopy, phonon density of states from given force constants (7 atoms): 2 s on 4 vCPUs (Intel Xeon).", "Together these used 4.2 vCPU-hours."]}}